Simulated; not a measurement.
{"formula": "Sr8Cr3RuO16", "space_group": "I422", "property": "orbital make-up of the electronic states", "method": {"name": "r²SCAN+U (U = 1 eV on Cr), with Löwdin's projections of the states", "program": "our DFT code", "known_error": "In our tests on eleven compounds of Cr to Ni, VASP's U, which acts on other orbitals than our DFT code's, gave the d states 1 to 9 points more of the valence edge, in one made the lowest empty state another band's, and moved the d states' centre up by up to 0.4 eV and the anion's p down by up to 0.6 in the five where those were compared, while another choice of orbitals often changes a share by 10 to 60% of itself."}, "notes": ["Our DFT code projects the states on free atoms' orbitals, made orthogonal by Löwdin's method, and our own script averages over energy, so counts and shares are approximate.", "A shell's centre is the mean energy of the middle 80% of its filled states, over all its element's atoms, and its marks are the means around their 10% and 90% points. Its count includes its share of the bonds, so a formally empty shell has one too.", "What a shell has below the lowest energy that is counted, as in the 2s bands of N, O and F, is left out, so its count can be short.", "Energies are from the valence-band top, and states are counted down to −12 eV. A shell may have gaps between its marks, so its centre is a mean and needn't be a level. Weight in a distant band can pull a mark far out, and the centre too.", "The U lowers the filled states of the shell that it acts on and raises the empty ones, so these figures depend on its size.", "The shares of the highest filled and the lowest empty state are means over any states that are degenerate with them. Those within 0.3 eV can differ, since a flatter band nearby can outweigh that state.", "The rest of the states lies in shells that aren't named, such as most elements' outer s, or in no orbital, as between the atoms. Most metals' empty p shells aren't projected on, so their neighbours' counts and shares take in part of that weight.", "The empty d shell of Sr is projected on for the shares, and not for the counts.", "The d shell of Sr is wide enough to take in part of the neighbours' states, so its weight in the filled states can be too high.", "The remaining notes are on the crystal's structure and ground state.", "r²SCAN+U can choose the wrong magnetic order, or give one to a crystal that really has none.", "With a U, an order of the d orbitals can distort a crystal far more than it really does."], "caution": "The crystal's structure or ground state is in some doubt; see the notes after the results.", "values": {"filled_shells": {"Cr 3d": {"electrons_per_atom": 4.0, "centre_eV": -3.21, "lower_mark_eV": -5.3, "upper_mark_eV": -0.4}, "Ru 4d": {"electrons_per_atom": 5.6, "centre_eV": -4.63, "lower_mark_eV": -6.8, "upper_mark_eV": -0.7}, "O 2p": {"electrons_per_atom": 5.1, "centre_eV": -2.83, "lower_mark_eV": -5.3, "upper_mark_eV": -1.1}}, "shares_within_0.3_eV_of_the_valence_band_top_percent": {"Cr 3d": 45, "O 2p": 45, "Sr 4d": 4, "Ru 4d": 3, "the rest": 3}, "shares_within_0.3_eV_of_the_conduction_band_bottom_percent": {"Cr 3d": 63, "O 2p": 29, "Sr 4d": 4, "Ru 4d": 1, "the rest": 3}, "shares_of_the_highest_filled_state_percent": {"Cr 3d": 56, "O 2p": 40, "Sr 4d": 3, "the rest": 2}, "shares_of_the_lowest_empty_state_percent": {"Cr 3d": 65, "O 2p": 26, "Sr 4d": 5, "the rest": 4}}, "structure": {"cell": {"a": 5.433, "c": 25.07}, "sites": [["Sr", "4e", 0, 0, 0.1787], ["Sr", "4e", 0, 0, 0.3199], ["Sr", "8f", 0, 0.5, 0.0738], ["Cr", "2a", 0, 0, 0], ["Cr", "4d", 0, 0.5, 0.25], ["Ru", "2b", 0, 0, 0.5], ["O", "4e", 0, 0, 0.0807], ["O", "4e", 0, 0, 0.4197], ["O", "8f", 0, 0.5, 0.173], ["O", "8g", 0.2507, 0.2507, 0], ["O", "8j", 0.2444, 0.7444, 0.25]], "relaxed_in": "r²SCAN+U (U = 1 eV on Cr)", "starting_structure": "a guess, made by putting other elements into another crystal's structure, and relaxing or resizing it with learned potentials"}, "ground_state": {"method": "r²SCAN+U", "program": "our DFT code", "energy_above_hull_meV_per_atom": 0, "magnetic_order": "ferrimagnetic"}, "notes_on_the_results": {"notes": ["The remaining notes are on the crystal's structure and ground state.", "The crystal's structure is within 0.1 Å of space group I4/mmm.", "The crystal's relaxation began in space group I4/mmm with 28 atoms in the primitive cell, and didn't keep that symmetry.", "The electrons with a U may settle in several states, and this is the lowest that a search found in this cell.", "The crystal has moments on Ru, which has no U, and in our tests on such compounds the gap in r²SCAN+U was typically a third of HSE06's.", "The ground state leaves out spin–orbit coupling, which is strong on Ru, and can change or remove the moments, and with them the order and any gap."]}, "run_times": {"this_property": ["Our DFT code, r²SCAN+U single point with density of states, 2 runs (28 atoms, 6×6×6 k-mesh, 11×11×11 k-mesh for the density of states, spin-polarised): 7.2 to 14 min each on 16 vCPUs (AMD EPYC).", "Of these, the runs added for the analysis of the shells (methods run: r²SCAN+U) used 3.9 vCPU-hours.", "Of these, the runs added for the analysis of the band edges (methods run: r²SCAN+U) used 1.9 vCPU-hours.", "A calculation may also rest on runs that weren't added for it."]}}